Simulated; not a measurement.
{"formula": "LaY2As3", "space_group": "Immm", "property": "optical response and colour of a metal", "method": {"name": "r²SCAN+rVV10", "program": "dft", "known_error": "In our tests on 21 metals, its reflectance near 633 nm missed the measured one by 4 percentage points in the median, but by 19 to 28 in copper, TiN and AuAl₂, and in an earlier test by 38 in VN."}, "notes": ["The spectrum is that of independent particles, without local fields or spin–orbit coupling. The free electrons' damping isn't calculated, but taken as 0.1 eV. The transitions between bands are smeared by 0.1 eV, and their lifetimes, which would smooth peaks and dips, are left out.", "A reflectance is a flat surface's at normal incidence, and the colour is that of its mirror reflection in daylight. They and ε are means over polarisations. The film is free-standing and has that mean ε, and the sunlight is AM1.5G. The sphere is far smaller than the wavelength, and a value for a range is a mean over photon energy. The dip is the lowest clear local minimum from 390 to 750 nm, and its place is only rough.", "r²SCAN+rVV10 misplaces the f levels of La, so the transitions from or to them are unreliable."], "caution": "Some of these results are doubtful; see the notes after them.", "structure": {"cell": {"a": 4.189, "b": 5.95, "c": 12.579}, "sites": [["La", "2a", 0, 0, 0], ["Y", "4i", 0, 0, 0.3342], ["As", "2d", 0.5, 0, 0.5], ["As", "4j", 0.5, 0, 0.174]], "relaxed_in": "r²SCAN+rVV10", "starting_structure": "a calculated one from the Alexandria database"}, "values": {"unscreened_plasma_energy_of_free_electrons_eV": null, "polarisation_of_plasmon_and_onset": "none, as they are those of the mean ε", "lowest_plasmon_eV": null, "interband_onset_eV": null, "reflectance_percent": {"450 nm": 35, "550 nm": 34, "633 nm": 36, "650 nm": 36}, "permittivity_at_633_nm": {"ε1": 8.3, "ε2": 9.7}, "dip_in_reflectance": {"wavelength_nm": 530, "reflectance_percent": 34}, "interband_ε2": {"0.5 eV": 1.5, "0.75 eV": 6.4, "1 eV": 8.9, "1.25 eV": 9.6, "1.5 eV": 11, "2 eV": 9.4, "3 eV": 9.3, "5 eV": 9.1}, "colour_CIELAB": {"L*": 65, "a*": 2, "b*": -1, "C*": 2}, "sunlight_absorbed_by_an_opaque_piece_percent": 63, "daylight_through_a_10_nm_film_percent": 43, "width_of_hyperbolic_range_eV": 0.0, "absorption_of_a_small_sphere_in_water_um2_per_um3": {"400 to 700 nm": 11, "700 to 1350 nm": 4.2}, "mean_interband_ε2_from_800_to_2500_nm": 7.9}, "ground_state": {"method": "r²SCAN+rVV10", "program": "dft", "energy_above_hull_meV_per_atom": 24, "magnetic_order": "none"}, "notes_on_the_results": {"notes": ["In this method it is a semimetal, whose few free carriers depend on how the Fermi level is smeared. Their plasma energy comes out about 1.3 eV, which is too rough to count as a value, and the plasmon gets none either.", "Up to 8 eV, the mean ε₂ of the transitions between bands has local peaks of 11 at 1.6 eV, 10 at 4.2 eV and 9.2 at 5.8 eV. It is already over 1 at 0.3 eV, the lowest energy that is looked at, so no onset is given.", "The absorption of a small sphere of it in water has no strong, clear peak between 0.5 and 5 eV, but rises to 47 μm² per μm³ by 5 eV. The sphere's plasmon needs ε₁ near −3.5 and a small ε₂.", "From 5.88 eV to 5.97 eV, ε₁ is negative for one polarisation and positive for another. But to count as hyperbolic it has to be larger in size than ε₂ in both, and no such range is 0.05 eV wide. Within that stretch it comes nearest at 5.92 eV, where ε is −0.06 + 8.8i along a, −0.33 + 9.3i along b and 0.27 + 9.0i along c.", "The remaining notes are on the crystal's structure and ground state.", "Another structure of this formula, one from OQMD in space group P-3m1, lies 11 meV per atom below the crystal."]}, "run_times": {"this_property": ["r²SCAN+rVV10 single point with independent-particle optics (6 atoms, 432 k-points, 106 bands, k·p interpolation between the k-points): 59 s on 4 vCPUs (AMD EPYC)."]}}